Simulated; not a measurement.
{"formula": "ZrW2O8", "space_group": "P2_13", "property": "the elastic constants, and the bulk, shear and Young's moduli", "method": {"name": "small strains, starting from the crystal as relaxed in vdW-DF2", "program": "VASP 6.6.1", "run_in": "vdW-DF2", "as_run": ["VASP strained the relaxed crystal, in vdW-DF2."], "in_general": "The cell is strained slightly along each independent direction, its atoms are relaxed, and the elastic constants are read from the stresses, in the ground state's own method and magnetic order. The moduli are Hill's means for a dense polycrystal at 0 K. They say how a perfect crystal gives at first, and nothing of when it yields or breaks. Our DFT code, VASP or ABINIT gives the forces and stresses, and our own scripts fit the constants to them. Outside our DFT code they also relax the atoms, and they correct VASP's stress for its cutoff."}, "notes": ["VASP strained the relaxed crystal, in vdW-DF2."], "structure": {"cell": {"a": 9.386}, "sites": [["Zr", "4a", 0.2513, 0.2513, 0.2513], ["W", "4a", 0.5897, 0.5897, 0.5897], ["W", "4a", 0.8522, 0.8522, 0.8522], ["O", "4a", 0.4822, 0.4822, 0.4822], ["O", "4a", 0.7435, 0.7435, 0.7435], ["O", "12b", 0.0388, 0.8082, 0.8193], ["O", "12b", 0.0444, 0.3033, 0.186]], "relaxed_in": "vdW-DF2", "starting_structure": "a measured one from the Crystallography Open Database"}, "values": {"bulk_modulus_in_GPa": 85, "shear_modulus_in_GPa": 29, "Young's_modulus_in_GPa": 79}, "notes_on_the_results": {"notes": ["Elastic constants in GPa (atoms relaxed under strains of about 1%): C₁₁ = 133, C₁₂ = 61.3, C₄₄ = 25.6.", "A polycrystal, by Hill's mean: bulk modulus 85.2 GPa, shear modulus 29.3 GPa, Young's modulus 78.8 GPa, Poisson's ratio 0.35."]}, "run_times": {"this_calculation": ["The learned potential PET-OMat, finite-difference Hessian to precondition DFT's relaxation, 3 runs (44 atoms): 13 to 34 s each on 4 vCPUs (AMD EPYC), summing to 77 s.", "VASP, vdW-DF2 relaxation in a fixed cell for the elastic constants, 3 runs (44 atoms, 3×3×3 k-mesh): from 8.4 min (2 steps) to 38 min (6 steps) on 32 vCPUs (AMD EPYC), summing to 76 min.", "Together these used 41 vCPU-hours."]}}